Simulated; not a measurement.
{"formula": "Ti2GaN", "space_group": "P6_3/mmc", "property": "the elastic constants, and the bulk, shear and Young's moduli", "method": {"name": "small strains, starting from the crystal as relaxed in vdW-DF2", "program": "VASP 6.6.1", "run_in": "vdW-DF2", "as_run": ["VASP strained the relaxed crystal, in vdW-DF2."], "in_general": "The cell is strained slightly along each independent direction, its atoms are relaxed, and the elastic constants are read from the stresses, in the ground state's own method and magnetic order. The moduli are Hill's means for a dense polycrystal at 0 K. They say how a perfect crystal gives at first, and nothing of when it yields or breaks. Our DFT code, VASP or ABINIT gives the forces and stresses, and our own scripts fit the constants to them. Outside our DFT code they also relax the atoms, and they correct VASP's stress for its cutoff."}, "notes": ["VASP strained the relaxed crystal, in vdW-DF2."], "structure": {"cell": {"a": 3.083, "c": 13.5}, "sites": [["Ti", "4f", "1/3", "2/3", 0.5866], ["Ga", "2c", "1/3", "2/3", 0.25], ["N", "2a", 0, 0, 0]], "relaxed_in": "vdW-DF2", "starting_structure": "a calculated one from the Materials Project"}, "values": {"bulk_modulus_in_GPa": 134, "shear_modulus_in_GPa": 91, "Young's_modulus_in_GPa": 223}, "notes_on_the_results": {"notes": ["Elastic constants in GPa (atoms relaxed under strains of about 2%, x along a and y in the plane of a and b): C₁₁ = 251, C₁₂ = 65.5, C₁₃ = 84.1, C₃₃ = 237, C₄₄ = 98.8.", "A polycrystal, by Hill's mean: bulk modulus 134 GPa, shear modulus 91.3 GPa, Young's modulus 223 GPa, Poisson's ratio 0.22."]}, "run_times": {"this_calculation": ["The learned potential PET-OMat, finite-difference Hessian to precondition DFT's relaxation, 4 runs (8 atoms): 11 to 13 s each on 4 vCPUs (AMD EPYC), summing to 48 s.", "VASP, vdW-DF2 relaxation in a fixed cell for the elastic constants, 4 runs (8 atoms, 2,420 k-points, 3 steps): 7.8 to 31 min each on 16 vCPUs, summing to 76 min.", "Together these used 20 vCPU-hours."]}}